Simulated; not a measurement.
{"formula": "LaCrN3", "space_group": "C2/c", "property": "quasiparticle band gap", "method": {"name": "G₀W₀ from r²SCAN with the DFT code's correction for the incomplete basis and the self-energy's off-diagonal terms, without phonons or spin–orbit coupling, but for the values that name the coupling", "program": "The DFT code, with the basis correction and the off-diagonal terms from", "known_error": "In our tests on 28 compounds of Ti, V or Cr, G₀W₀ from r²SCAN with the basis correction and the self-energy's diagonal alone missed 9 measured band gaps by 0.3 eV on average (by 6% in the median) and by 0.9 at worst, and was too wide in 7 and too narrow in 2. It lay from 0.27 eV below to 2.61 eV above the 19 measured optical gaps, which excitons can lower, and differed from them by 32% in the median. Spin–orbit coupling was included in 24 of those tests."}, "notes": ["For the gap with spin–orbit coupling, each band edge is moved as the coupling moves it in r²SCAN.", "Coordinates of k are in the reciprocal axes of the conventional cell."], "values": {"band_gap_eV": 2.12, "gap_type": "indirect, but nearly direct", "valence_top_at": "near k = (0.86, 0, 0.14)", "conduction_bottom_at": "near k = (0, 0.5, 0)", "least_direct_gap_eV": 2.17, "least_direct_gap_at": "near k = (0.67, 0, −0.08)", "numerical_error_eV": 0.25, "quasiparticle_weight_at_valence_top": null, "quasiparticle_weight_at_conduction_bottom": 0.72, "gap_between_the_same_states_in_r²SCAN_eV": null, "gap_between_the_same_states_with_bare_exchange_eV": null, "band_gap_with_spin_orbit_eV": 2.12, "valence_top_with_spin_orbit_at": "near k = (0.97, 0, −0.14)", "least_direct_gap_with_spin_orbit_eV": 2.17}, "structure": {"cell": {"a": 10.166, "b": 10.211, "c": 5.954, "beta": 106.12}, "sites": [["La", "4e", 0, 0.0974, 0.25], ["La", "4e", 0, 0.6638, 0.25], ["Cr", "8f", 0.214, 0.4132, 0.2583], ["N", "8f", 0.1168, 0.1141, 0.6626], ["N", "8f", 0.1335, 0.2777, 0.1596], ["N", "8f", 0.1618, 0.478, 0.5122]], "relaxed_in": "r²SCAN", "starting_structure": "a calculated one from the Materials Project"}, "ground_state": {"method": "r²SCAN", "program": "dft", "energy_above_hull_meV_per_atom": 156, "band_gap_eV": 1.67, "magnetic_order": "none"}, "notes_on_the_results": {"notes": ["Other k-points, in another valley or along a flat band, lie so near an edge in energy that whether the gap is direct is too close to tell. Taken at face value, the valence band is about as high at a point near k = (0.42, 0.33, 0.13) as at a point near k = (0.86, 0, 0.14), and the conduction band is 0.02 eV higher at a point near k = (0.57, 0, −0.07) than at a point near k = (0, 0.5, 0).", "On 24 k-points, with the screening and the empty bands cut off at 100 eV, G₀W₀'s gap is an unconverged 2.48 eV between the two states that form the edges with the basis correction, but before the bands mix. Extrapolating the mesh, from 12 and 24 points, changes that by −0.01 eV. The DFT code's own correction for the incomplete basis, taken from two further runs on that finer mesh, one without it and one with it and with the program's own choice of bands and screening cutoff, changes it by −0.33 eV. The self-energy's off-diagonal terms, which let the bands mix, are from one more run on that mesh, with more bands, and change the gap by −0.02 eV. An edge lies between the mesh's points, where the correction is interpolated. The numerical error is about ±0.25 eV, mostly from the basis. The basis's share of that error isn't measured for this crystal, but is taken as 40% of the correction, and at least 0.25 eV. That of the mixing is taken as 1% of the gap.", "The correction brings another state to the valence top, which lies between the mesh's points, so its weight Z and the gaps between the same states aren't given.", "r²SCAN can mix the empty f levels of La with the d levels, which the off-diagonal terms can undo.", "The weights Z, the gaps between the same states and any remark on the bands' order are for the states before they mix.", "The compact d and f levels of Cr and La converge very slowly with the basis in GW, so where they form a band edge, the gap rests on the DFT code's correction for that basis, and may be off by a few tenths of an eV. Its accuracy isn't established for Cr, where the error may be larger.", "Spin–orbit coupling changes r²SCAN's gap by under 0.02 eV.", "The quasiparticle equation is linearised, but for the off-diagonal terms' effect, which is the difference between its roots with and without them. The weights Z are from the runs without the basis correction.", "The DFT code gives the quasiparticle levels and their correction for the basis, and our own scripts extrapolate them in k-points and interpolate them onto a denser mesh of k-points."]}, "run_times": {"this_property": ["G₀W₀@r²SCAN quasiparticle energies with their ground state (20 atoms, 12 k-points, 754 bands, 100 eV screening cutoff): 2.4 min on 4 vCPUs (Intel Xeon).", "G₀W₀@r²SCAN quasiparticle energies with their ground state (20 atoms, 24 k-points, 754 bands, 100 eV screening cutoff): 81 s on 16 vCPUs (Intel Xeon).", "r²SCAN single point with band energies, 2 runs (20 atoms, 36 k-points): 13 s (bands at 5 k-points) and 19 s (bands at 9 k-points) on 4 vCPUs (Intel Xeon).", "G₀W₀@r²SCAN quasiparticle energies without the basis correction, with their ground state (20 atoms, 24 k-points, 754 bands, 100 eV screening cutoff): 5.4 min on 4 vCPUs (Intel Xeon).", "G₀W₀@r²SCAN quasiparticle energies with the basis correction, with their ground state (20 atoms, 24 k-points, 520 bands, 100 eV screening cutoff): 6.1 min on 4 vCPUs (Intel Xeon).", "G₀W₀@r²SCAN quasiparticle energies with the basis correction and off-diagonal terms, with their ground state (20 atoms, 24 k-points, 658 bands, 100 eV screening cutoff): 36 min on 4 vCPUs (Intel Xeon).", "r²SCAN+SOC single point with band energies (20 atoms, 36 k-points, with a search for the band edges over many further k-points): 20 s on 16 vCPUs (AMD EPYC).", "Together these used 3.8 vCPU-hours."]}}